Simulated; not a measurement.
{"formula": "LaGaO3", "space_group": "Pnma", "property": "how the gap and the moments change with volume and pressure", "method": {"name": "a calculation under pressure, starting from the crystal as relaxed in optB88-vdW", "program": "VASP 6.6.1", "run_in": "optB88-vdW", "as_run": ["VASP calculated the response to pressure, in optB88-vdW."], "in_general": "The crystal is held at 2% less and more volume, or 1% if its gap is narrow, with its shape and atoms relaxed, in the ground state's own method and magnetic order. The gap is that method's own, and not a hybrid's. No slope counts where the two sides differ widely, as when another band edge or spin state takes over. Our DFT code or VASP gives each cell's forces, stress, moments and levels. Our DFT code relaxes the atoms, and our own scripts do so for VASP, whose stress they correct for its cutoff. They also choose the cells and take differences."}, "values": {"gap's_slope_with_the_logarithm_of_the_volume_in_eV": -10.25, "gap's_slope_with_pressure_in_meV_per_GPa": 63.9, "least_direct_gap's_slope_with_the_logarithm_of_the_volume_in_eV": -10.39, "growth_of_the_moments_for_1%_more_volume_in_%": null, "bulk_modulus_under_hydrostatic_pressure_in_GPa": 160}, "structure": {"cell": {"a": 5.554, "b": 7.851, "c": 5.553}, "sites": [["La", "4c", 0.0293, 0.25, 0.4935], ["Ga", "4a", 0, 0, 0], ["O", "4c", -0.0126, 0.25, 0.926], ["O", "8d", 0.2178, 0.5397, 0.7184]], "relaxed_in": "optB88-vdW", "starting_structure": "a measured one from the Crystallography Open Database"}, "notes_on_the_results": {"notes": ["VASP calculated the response to pressure, in optB88-vdW.", "Under pressure: with 2% less and more volume (steps of 0.02 in ln V), and the shape and atoms relaxed, the pressure changes by +3.37 and −3.04 GPa, which is a bulk modulus of 160 GPa. Each 1% of volume changes a by 0.43%, b by 0.34% and c by 0.23%.", "The optB88-vdW gap changes by +209 meV when squeezed and by −201 meV when stretched, so dE/d ln V is −10.25 eV and dE/dP is 63.9 meV per GPa.", "The least direct gap changes by +212 meV when squeezed and by −204 meV when stretched, so its dE/d ln V is −10.39 eV and its dE/dP is 64.8 meV per GPa."]}, "run_times": {"this_calculation": ["The learned potential PET-OMat, finite-difference Hessian to precondition DFT's relaxation, 6 runs (20 atoms): 10 to 11 s each on 4 vCPUs (Intel Xeon), summing to 63 s.", "VASP, optB88-vdW relaxation in a fixed cell, 6 runs (20 atoms, 150 k-points): from 2.4 min (1 step) to 10 min (3 steps) on 32 vCPUs, summing to 37 min.", "VASP, optB88-vdW single point with band energies, 3 runs (20 atoms, 36 k-points): from 2.9 min (bands at 45 k-points) to 5.7 min (bands at 61 k-points) on 32 vCPUs, summing to 12 min.", "Together these used 26 vCPU-hours."]}}